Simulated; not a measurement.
{"formula": "Mg2CdSeS2", "space_group": "Cmc2_1", "property": "point defect", "of": {"defect": "S vacancy"}, "method": {"name": "DD-RSH-CAM supercell at one k-point, with the atoms held where r²SCAN+rVV10 left them after a search in PBEsol, and corrected for its size", "program": "VASP 6.6.1, with our DFT code for the band gap and the permittivities, and pydefect 0.10.1 for the correction", "known_error": "Seven anion vacancies' levels were 0.2 eV from measured ones on average."}, "notes": ["Charges from +2 to 0 were calculated, in a supercell of 48 atoms whose images lie 9.7 Å apart. There, at one mean-value k-point, away from Γ, VASP relaxed seven defect structures with PBEsol, and then, with r²SCAN+rVV10, the best at each charge that the defect held. A relaxation stops, often at its first step in the second functional, once it is predicted to gain under 4 meV more in the first or 8 meV in the second, and that gain is counted. One that runs out of steps may have up to 50 meV left. The size correction (after Kumagai and Oba) uses a static permittivity of 7.0 to 7.7 by axis.", "Only the nearest neighbours are listed, so longer bonds may be left out.", "The remaining notes are on the crystal's structure and ground state.", "The gap in r²SCAN+rVV10 is typically 20 to 30% too narrow, by our tests."], "caution": "Some of these results are doubtful; see the notes after them.", "values": {"host_band_gap_eV": 4.28, "stable_charges": [2, 0], "further_charges_may_be_stable": true, "transition_levels": [{"charges": "+2/0", "above_valence_band_eV": 2.42, "below_conduction_band_eV": 1.86}]}, "structure": {"cell": {"a": 12.379, "b": 7.112, "c": 6.644}, "sites": [["Mg", "8b", 0.1739, 0.1601, 0], ["Cd", "4a", 0, 0.3201, 0.4829], ["Se", "4a", 0, 0.3205, 0.8823], ["S", "8b", 0.1735, 0.1604, 0.3684]], "relaxed_in": "r²SCAN+rVV10", "starting_structure": "a calculated one from the Alexandria database"}, "ground_state": {"method": "r²SCAN+rVV10", "program": "our DFT code", "energy_above_hull_meV_per_atom": 59, "magnetic_order": "none"}, "notes_on_the_results": {"notes": ["VASP then ran DD-RSH-CAM on three of the defect's structures and on the perfect cell, with the atoms held. Those are the states that were stable in r²SCAN or might become so, and the hybrid hasn't tested any other charge. The valence-band top is the perfect cell's highest level, moved by r²SCAN's step from its k-point to the true top, and the gap of 4.3 eV is DD-RSH-CAM's by our DFT code. DD-RSH-CAM's share of exact exchange falls from 100% at short range to 22% at long range, which is the inverse of the crystal's electronic permittivity, and is half way between at 0.4 Å.", "As the Fermi level rises through the gap, the defect's charge goes from +2 to 0. (+2/0) lies 2.42 eV above the valence-band top and 1.86 eV below the conduction-band bottom. It takes more than one electron at once (negative U), and there the charge +1 lies 0.21 eV higher. No negative state was found to be stable in the gap.", "Counting from the valence-band top, the study from r²SCAN+rVV10's energies, in HSE06's gap of 3.4 eV, has (+2/0) at 1.66 eV. That puts (+2/0) 1.78 eV below HSE06's conduction-band bottom.", "At a charge of +2, one Mg atom nearby moves 1.2 Å away from the site, and then has 3 S at 2.37 to 2.79 Å and 1 Se at 2.48 Å, while one other Mg atom moves 0.6 Å away from the site. At a charge of 0, its 3 nearest Mg (at first 2.44 Å away) move about 0.1 Å inwards, and its nearest Cd (at first 2.55 Å away) moves about 0.8 Å inwards.", "No run was made at a negative charge, since the search stops where PBEsol shows no level of the defect's own for more electrons, so such a state isn't ruled out.", "The study in r²SCAN has these doubts, which the hybrid hasn't tested. With the Fermi level at the valence-band top, Se on S's site and a distant vacancy of Se together cost 0.5 eV less, so there this vacancy may turn into such a pair."]}, "run_times": {"this_property": ["Our DFT code, r²SCAN DFPT permittivity and Born charges with their ground state (12 atoms, 72 k-points, further k-points of its own for the field's response): 50 s on 16 vCPUs (Intel Xeon).", "Our DFT code, RPA@r²SCAN dielectric matrix at one q-point with its ground state (12 atoms, 4 k-points, 1,220 empty bands, 150 eV screening cutoff): 23 s on 16 vCPUs (AMD EPYC).", "Our DFT code, DD-RSH-CAM single point (12 atoms, 36 k-points): 39 s on 16 vCPUs (Intel Xeon 6975P-C).", "Our DFT code, DD-RSH-CAM's screened stand-in single point with band energies (12 atoms, 36 k-points, bands at 1 k-point): 80 s on 16 vCPUs (Intel Xeon).", "Our DFT code, r²SCAN single point, 2 runs (12 atoms): 8 s (36 k-points) and 43 s (128 k-points) on 4 vCPUs.", "Our DFT code, r²SCAN single point with band energies, 3 runs (12 atoms): from 18 s (36 k-points, bands at 4 k-points) to 36 s (36 k-points, bands at 63 k-points) on 4 vCPUs (Intel Xeon), summing to 77 s.", "Our DFT code, HSE06 single point with band energies (12 atoms, 36 k-points, bands at 1 k-point): 70 s on 16 vCPUs (Intel Xeon).", "Our DFT code, r²SCAN DFPT Γ-point phonons, permittivity and Born charges with their ground state (12 atoms, 72 k-points, further k-points of its own for the field's response): 35 s on 16 vCPUs (AMD EPYC).", "pydefect, finite-size charge corrections, 8 runs: 2 to 3 s each on 4 vCPUs, summing to 19 s.", "Its runs, timed or not, include those on the perfect crystal, and the semilocal search for the defect's structures."]}}